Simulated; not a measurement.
{"formula": "CaTi4O8", "space_group": "P-1", "property": "vacancy", "of": {"defect": "Ca vacancy", "charge": 0}, "method": {"name": "r²SCAN+U (U = 1.4 eV on Ti) supercell, relaxed in a fixed cell", "program": "dft", "known_error": ""}, "notes": ["It is in an antiferromagnetic supercell of 104 atoms that repeats every 12.0 Å.", "In the compound the chemical potential of Ca is at most its element's, and wherever it is lower, the vacancy costs less by as much.", "Only the neutral defect was calculated, though in a crystal with a gap a charged one may cost less.", "The remaining notes are on the crystal's structure and ground state.", "r²SCAN+U can choose the wrong magnetic order, or give one to a crystal that really has none.", "A U can give moments to a compound with one d electron that really has none, as it does the metal SrVO₃, and VO₂, whose ions really pair.", "With a U, an order of the d orbitals can distort a crystal far more than it really does."], "structure": {"cell": {"a": 5.997, "b": 6.018, "c": 6.263, "alpha": 61.53, "beta": 77.96, "gamma": 60.61}, "sites": [["Ca", "1a", 0, 0, 0], ["Ti", "2i", 0.0105, 0.7138, 0.5636], ["Ti", "2i", 0.4983, 0.2478, 0.5059], ["O", "2i", 0.1543, 0.3153, 0.695], ["O", "2i", 0.1563, 0.8399, 0.6918], ["O", "2i", 0.303, 0.6902, 0.3324], ["O", "2i", 0.32, 0.1929, 0.3149]], "relaxed_in": "r²SCAN+U (U = 1.4 eV on Ti)", "starting_structure": "a calculated one from the Alexandria database"}, "values": {"formation_energy_with_its_atom_put_in_its_element_eV": 4.56, "element_as": "fcc Ca (space group Fm-3m)", "change_of_net_moment_muB": 0.0}, "ground_state": {"method": "r²SCAN+U", "program": "dft", "energy_above_hull_meV_per_atom": 76, "magnetic_order": "antiferromagnetic"}, "notes_on_the_results": {"notes": ["Relaxing moves the nearest atoms: 6 O by 0.02 to 0.14 Å outwards.", "The crystal's gap in r²SCAN+U is 0.86 eV, and the vacancy leaves no level deep in it, and no free electrons or holes.", "If Ca's charge in the crystal is +2, as was assumed, its vacancy leaves two holes. A U can hold them on single atoms, so relaxations were started with them on chosen atoms, and with none chosen. In the lowest, they go mainly to 2 Ti at 4.1 Å from the empty site. The moment within those atoms' spheres is 0.0 μB, against 0.6 in the crystal. Of the three starts, one ended in that state. The start on 2 Ti at 4.0 Å ended with them on 2 Ti at 4.0 Å, 0.11 eV higher. The start on 1 Ti at 4.0 Å and 1 Ti at 5.9 Å ended with them on 1 Ti at 4.0 Å and 1 Ti at 5.9 Å, 0.21 eV higher. No start put a lone hole on a single anion. Other placements may be lower.", "A learned potential (PET-OMat) gave DFT its first guess, and found no other low minimum by pushing the atoms around this vacancy. Two further starting structures for DFT had a new bond between two of the vacancy's anions. Those gave no clearly lower form. Also relaxed: the same site from a starting structure with bonded anions, 0.09 eV higher (its largest move is Ti's 0.35 Å).", "The remaining notes are on the crystal's structure and ground state.", "The crystal's relaxation began in space group C2/m with 13 atoms in the primitive cell, and didn't keep that symmetry.", "Against the structure on which the magnetic orders were first compared, the lowest one's relaxation shifts atoms by up to 0.07 Å."]}, "run_times": {"this_property": ["The learned potential PET-OMat, relaxations of a supercell with a vacancy (103 atoms, 1 defect position): 75 s on 16 vCPUs (AMD EPYC).", "r²SCAN+U relaxation in a fixed cell, 10 runs (8 k-points, spin-polarised): from 3.2 min (104 atoms, 7 steps) to 10 min (103 atoms, 10 steps) on 16 vCPUs (AMD EPYC), summing to 72 min.", "r²SCAN+U single point, 6 runs (spin-polarised): from 20 s (26 atoms, 32 k-points) to 5.1 min (103 atoms, 3×3×3 k-mesh) on 16 vCPUs (AMD EPYC), summing to 20 min.", "Together these used 25 vCPU-hours.", "Its runs, timed or not, include those on the perfect crystal, but not any shared ones behind its element's energy."]}}